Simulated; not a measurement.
{"formula": "SrAg8Al4", "space_group": "I4/mmm", "property": "plasma frequency and Fermi velocity", "method": {"name": "r²SCAN", "program": "The DFT code and BoltzTraP2 26.3.1", "known_error": "In our tests on 28 metals, its plasma frequencies missed the measured ones by 13% in the median and were mostly too high, most of all in the magnets Fe and FeSn, at 1.7 and 2.6 times the measured."}, "notes": ["BoltzTraP2 interpolated the bands from 1503 irreducible k-points. The sums over the Fermi surface are at 300 K, without spin–orbit coupling. The plasma frequency is Drude's, unscreened. All electrons are taken to have one mean free path λ, which isn't calculated. Correlations that make electrons heavier are left out."], "values": {"plasma_frequency_eV": 4.77, "rms_fermi_velocity_1e5_m_per_s": 7.46, "resistivity_times_mean_free_path_1e-16_ohm_m2": 17.3, "lowest_plasma_frequency_eV": 4.49, "highest_plasma_frequency_eV": 5.29, "resistivity_times_mean_free_path_along_best_axis_1e-16_ohm_m2": 14.0, "resistivity_times_mean_free_path_along_worst_axis_1e-16_ohm_m2": 19.7}, "structure": {"cell": {"a": 9.383, "c": 5.37}, "sites": [["Sr", "2a", 0, 0, 0], ["Ag", "8i", 0.3464, 0, 0], ["Ag", "8j", 0.2787, 0.5, 0], ["Al", "8f", 0.25, 0.25, 0.25]], "relaxed_in": "r²SCAN", "starting_structure": "a calculated one from the Open Quantum Materials Database"}, "ground_state": {"method": "r²SCAN", "program": "dft", "energy_above_hull_meV_per_atom": 0, "magnetic_order": "none"}, "notes_on_the_results": {"notes": ["The plasma frequency is 4.49 eV in the ab plane and 5.29 along c, with a root mean square of 4.77. On their own k-mesh, these sums have 0.28 states per eV and atom at the Fermi level.", "The resistivity times λ is 19.7 × 10⁻¹⁶ Ω m² in the ab plane and 14.0 along c, with a harmonic mean of 17.3."]}, "run_times": {"this_property": ["r²SCAN single point with band energies, 8 runs (13 atoms, 180 k-points): from 19 s (bands at 42 k-points) to 80 s (bands at 752 k-points) on 4 vCPUs, summing to 6.1 min.", "r²SCAN single point with band energies, 2 runs (13 atoms, 180 k-points): 4 s (bands at 320 k-points) and 4 s (bands at 574 k-points) on one H100 GPU.", "BoltzTraP2, band interpolation and Boltzmann transport, 5 runs (13 atoms, 7 bands): from 6 s (94 irreducible k-points) to 17 s (1,503 irreducible k-points) on 4 vCPUs, summing to 47 s.", "Together these used 28 vCPU-minutes and 7 s of an H100."]}}